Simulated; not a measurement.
{"formula": "KBO2", "space_group": "R-3c", "property": "relaxed structure and ground state", "method": {"name": "B3LYP", "program": "dft", "in_general": "The crystal is relaxed with density functional theory in a plane-wave PAW code, using B3LYP, a hybrid functional that was fitted to molecules, with a fifth of exact exchange, with spin. DFT starts from a learned potential's guess (PET-MAD or PET-OMat) where that lies near the starting structure, and from the starting structure too where the guess goes far. A few collinear magnetic orders are tried wherever a moment survives, and the relaxation keeps the starting symmetry unless such an order lowers it. All this is at 0 K, for perfectly ordered crystals, without zero-point energy, spin–orbit coupling, a Hubbard U or long-range dispersion forces. Here r²SCAN relaxes each crystal first and searches its magnetic orders. B3LYP then relaxes it again on a coarser k-mesh, and its energy is corrected to the usual mesh by the change that r²SCAN shows between the two. In HSE06, where we tested it, that leaves an error of about 2 meV per atom in an insulator, and up to 20 in a metal. Where both functionals give a crystal no moments and a gap of over 0.15 eV, and r²SCAN shows that the coarser mesh displaces its structure, that is corrected in the same way."}, "structure": {"cell": {"a": 12.823, "c": 7.554}, "sites": [["K", "18e", 0.4383, 0, 0.25], ["B", "18e", 0.1128, 0, 0.25], ["O", "18e", 0.2151, 0, 0.25], ["O", "18e", 0.8923, 0, 0.25]], "relaxed_in": "B3LYP", "starting_structure": "a measured one from the Crystallography Open Database", "before_relaxation": {"space_group": "R-3c", "cell": {"a": 12.76, "c": 7.34}, "sites": [["K", "18e", 0.4387, 0, 0.25], ["B", "18e", 0.1111, 0, 0.25], ["O", "18e", 0.2157, 0, 0.25], ["O", "18e", 0.8916, 0, 0.25]]}}, "values": {"volume_Å3_per_atom": 14.94, "density_g_per_cm3": 2.28, "formation_energy_eV_per_atom": -2.517, "band_gap_eV": 6.01, "least_direct_gap_eV": 6.01, "magnetic_order": "none"}, "measured": ["Measured at an unlisted temperature: a = 12.760 Å and c = 7.340 Å (Schneider and Carpenter, Acta Crystallographica B 26, 1189, 1970; COD 2106433). The relaxed volume is 3.9% larger. In the measured cell, the relaxed fractional coordinates put every atom within 0.03 Å of its measured place."], "notes_on_the_results": {"notes": ["Relaxed KBO₂: space group R-3c, 24 atoms in the primitive cell, 14.94 Å³ per atom, 2.28 g/cm³", "Neighbours: K has 7 O at 2.81 to 2.90 Å. B has 3 O (1 at 1.31 and 2 at 1.41 Å). O1 has 1 B at 1.31 Å and 5 K (2 at 2.83, 1 at 2.86 and 2 at 2.90 Å). O2 has 2 B at 1.41 Å (125° apart) and 2 K at 2.81 Å. The shortest K–B distance is 3.14 Å and K–K 3.43 Å.", "Formation energy: −2.517 eV per atom, from bcc K (space group Im-3m), α-rhombohedral B (space group R-3m) and O₂ molecules.", "Magnetism: no moments.", "r²SCAN had relaxed the crystal to 14.17 Å³ per atom.", "Band gap (B3LYP): 6.01 eV, direct, at Γ. On this structure r²SCAN's gap is 4.58 eV, and direct."]}, "run_times": {"this_calculation": ["r²SCAN single point, 4 runs (24 atoms): from 8 s (3×3×3 k-mesh) to 16 s (5×5×5 k-mesh) on 4 vCPUs (AMD EPYC), summing to 54 s.", "r²SCAN relaxation (24 atoms, 28 k-points, 5 steps): 17 s on 4 vCPUs (AMD EPYC).", "B3LYP relaxation (24 atoms, 3×3×3 k-mesh, 7 steps): 55 s on 16 vCPUs (AMD EPYC).", "r²SCAN single point with band energies (24 atoms, 3×3×3 k-mesh, bands at 44 k-points): 6 s on 16 vCPUs (AMD EPYC).", "r²SCAN single point with band energies (24 atoms, 3×3×3 k-mesh, bands at 9 k-points): 10 s on 4 vCPUs (AMD EPYC).", "B3LYP single point with band energies (24 atoms, 3×3×3 k-mesh, bands at 1 k-point): 30 s on 16 vCPUs (Intel Xeon).", "Together these used 30 vCPU-minutes."]}}